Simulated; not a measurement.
{"subject": "A step of wet etching: the Si–C bond of SiF₃–CH₂Cl, attacked in water by water, with 3 further water molecules", "context": "The cluster is a free molecule that stands for one site of a low-k film, as made or after a plasma, with no lattice to hold it. The etchant is met in rinses and every aqueous bath. Clusters and etchants are crossed systematically, so this needn't be a workable etch, and one step's rate isn't a film's etch rate.", "cluster_smiles": "F[Si:1](F)(F)[CH2:2]Cl", "etchant_smiles": "[OH2:3]", "numbered_atoms": "1 is the centre, 2 leaves it, and 3 or an atom like it attacks. Protons on N, O, S and halogens are free to move, so the names are of the starting forms.", "total_charge": 0, "method": {"search": "A learned potential (OrbMol-v2), with a correction for the solvent that we fitted to DFT, searched at random for the complexes, intermediates and saddles, with protons passing directly or by way of the other molecules. It kept only paths on which the named etchant breaks the named bond, though a water may bind the centre too, and which leave the cluster's other bonds whole. So an attack by another of the molecules, on another bond or on a capping group may be faster. Most of that search ran on a quicker network that we taught to copy the potential, which then refined the lowest. All structures are closed shells, so no path by way of radicals, or of the solid's own electrons and holes, was searched.", "structures_and_vibrations": "B3LYP-D4 in PySCF, in a C-PCM continuum of water with SMD's radii (but at least 2 Å for metals), then converged the lowest candidates, followed each saddle downhill to both its ends by relaxations in short steps, and gave the vibrations, by differences of its forces. Its basis is def2-SVP on H to F, and def2-TZVP on heavier atoms without the main groups' f functions, with diffuse functions on N, chalcogens and halogens. Every structure, vibration and energy here is from DFT or beyond. ", "energies": "Final energies are single points by PySCF, in the def2-TZVPD basis with density fitting, in SMD's continuum of water at 25 °C, with SMD18's radii for Br and I and at least 2 Å for each metal. Elements past Kr have def2's scalar-relativistic core potentials, and there is no other relativity, no spin–orbit coupling and no counterpoise correction. The second continuum is C-PCM, with 1.2 times the van der Waals radii (1.32 Å for H, and at least 2.4 Å for metals) and no surface tensions. The values in a vacuum are on the same structures. There most ions with two or more negative charges don't bind their last electrons, which only the basis holds in. CCSD(T) is a composite estimate of its basis limit in a vacuum, with ωB97M-V's solvation energy added: Hartree–Fock in quadruple zeta, MP2's correlation extrapolated from triple and quadruple zeta (both by PySCF), and Psi4's DLPNO-CCSD(T) less its local MP2 in triple zeta, with its normal cut-offs, but for a tight one on pairs and looser ones on triples. The bases are jun-cc-pV(n+d)Z for H, B to F and Al to Cl, cc-pwCVnZ for the d block, and aug-cc-pwCVnZ less its highest diffuse shell for the heavier p block, with core potentials from Cu on. The d block's outer cores and the heavier p block's d shells are correlated, and other cores are frozen. On 14 small reactions of ours, the local approximation was 0.014 eV (0.6% of their mean size) from canonical CCSD(T) on average, and at most 0.04 eV (3%), and bound every complex a little too weakly.", "charges_and_bond_orders": "Charges, Wiberg's bond orders (both in intrinsic atomic orbitals) and frontier levels are ωB97M-V's in SMD. Atoms are numbered by their lines in that point's own structure, and angles are in degrees.", "free_energies": "A free energy adds to each method's energy the zero-point and thermal terms of a rigid rotor and harmonic oscillator, with Grimme's free-rotor entropy for soft modes, at 1 mol/L. Each state is the lowest arrangement that was found for it, with no symmetry number or entropy of conformers, so values are for one bond. Changes of conformer and of hydrogen bonds, the moves of protons away from an intermediate's centre or within the reactants' and products' complexes, and a metal's uptake of water are all taken to be fast.", "barriers_and_rates": "The barrier is the largest rise in free energy along the path, from the separate reactants, their complex, or any intermediate that is reached before that rise's top. B3LYP-D4, with estimated thermal terms, judges which minima off the path are so reached. But where such a minimum seemed deep enough to raise the barrier, and its way in lay within about 30 kJ/mol of that top, ωB97M-V at 25 °C settles it for all methods. Every method's barrier is along the path that is lowest by ωB97M-V, which needn't be its own lowest. Rates are Eyring's, with no tunnelling or recrossing. The continuum is that of pure water at 25 °C at every temperature, which is a rough stand-in for a hot or concentrated bath, and its own entropy is counted in the energy. Bringing molecules together costs a gas's entropy here, so a barrier from the separate reactants probably grows too fast with temperature, by roughly 15 kJ/mol in 100 K, and these rates give no reliable activation energy."}, "known_errors": "These calculations missed their check against measurements, in every method. On 31 measured rates of molecules in water, ωB97M-V's barriers are 13 kJ/mol (17%) off on average, which is over a hundredfold in rate. It orders 49 of 53 clearly different pairs of molecules' rates rightly, but its differences are about as far off as the measured ones are large. Against 19 etch rates of Si, Ge and their compounds, each taken as one site's barrier, it's 27 kJ/mol (30%) off, and orders only 16 of 21 clear pairs rightly, so it doesn't predict selectivities. Its 22 activation energies are 30 kJ/mol (51%) too low on average. No molecule tested an oxidation, fluoride's attack on Si, or any bond of Si or Ge but Si–O, and nothing tested HfO₂, ZrO₂, a low-k film or any III–V compound but AlN. In our own tests, three new searches in place of the one, with an earlier and less thorough way of following them up, moved 102 barriers by 4 kJ/mol (6%) on average, 13 of them by over 10, and by at most 26. Converging and vibrating the structures again in a triple-zeta basis on every atom moved 21 smaller cases' barriers by 1.2 kJ/mol (1.4%) on average, and by at most 4. The forces leave out the grid's response. Adding it, on a finer grid, moved 34 structures' free energies by 0.3 kJ/mol on average (0.4% of a typical barrier), and by at most 3.", "separate_reactants": {"about": "The zero of every level is the cluster alone at 1 mol/L, and the etchant together with its waters at 13.8 mol/L, which is pure water's 55.3 shared among such clusters, each in the continuum.", "cluster": {"centre": "Si2", "centre's_charge": 2.05, "centre's_neighbours": [{"atoms": "Si2–C5", "group": "CH₂(Cl), which leaves", "length_ang": 1.841, "bond_order": 0.79, "charge": -0.74}, {"atoms": "Si2–F1", "group": "F", "length_ang": 1.59, "bond_order": 0.67, "charge": -0.57, "hydrogen_bonds_accepted": 0, "angle_from_the_leaving_atom": 112}, {"atoms": "Si2–F3", "group": "F", "length_ang": 1.59, "bond_order": 0.66, "charge": -0.56, "hydrogen_bonds_accepted": 0, "angle_from_the_leaving_atom": 111}, {"atoms": "Si2–F4", "group": "F", "length_ang": 1.59, "bond_order": 0.67, "charge": -0.57, "hydrogen_bonds_accepted": 0, "angle_from_the_leaving_atom": 112}], "highest_filled_eV": -10.982, "lowest_empty_eV": 0.778}, "etchant_with_its_waters": {"molecules": "4 H₂O", "highest_filled_eV": -11.552}}, "mechanism": "associative: the centre takes a new group, and the bond breaks afterwards", "lowest_path_found": [{"point": "held point 1", "what": "No lower saddle was found for this part, in which Si2–O9 forms. In its place this is the structure relaxed with Si2–O9 held apart, from which DFT falls to the bonded side when it's let go.", "force_left_on_that_bond_eV_per_ang": 0.03, "free_energy_at_25_C_kJ_per_mol": {"ωB97M-V": 21.4, "PBE0-D3(BJ)": 22.8, "r²SCAN-D4": 20.0, "LC-ωPBE-D3(BJ)": 23.0, "CCSD(T)": 24.0, "ωB97M-V in C-PCM": 25.7}, "energy_without_thermal_terms_by_ωB97M-V_kJ_per_mol": -18.7, "centre": "Si2", "centre's_charge": 2.03, "centre's_neighbours": [{"atoms": "Si2–C5", "group": "CH₂(Cl), which leaves", "length_ang": 1.841, "bond_order": 0.79, "charge": -0.72}, {"atoms": "Si2–F1", "group": "F", "length_ang": 1.593, "bond_order": 0.66, "charge": -0.57, "hydrogen_bonds_accepted": 0, "angle_from_the_leaving_atom": 111}, {"atoms": "Si2–F3", "group": "F", "length_ang": 1.589, "bond_order": 0.67, "charge": -0.56, "hydrogen_bonds_accepted": 0, "angle_from_the_leaving_atom": 113}, {"atoms": "Si2–F4", "group": "F", "length_ang": 1.589, "bond_order": 0.66, "charge": -0.56, "hydrogen_bonds_accepted": 0, "angle_from_the_leaving_atom": 112}, {"atoms": "Si2–O9", "group": "OH₂", "length_ang": 3.369, "bond_order": 0, "charge": -0.78, "hydrogen_bonds_accepted": 1, "angle_from_the_leaving_atom": 77}], "other_imaginary_modes_counted_as_real_per_cm": ["20i"]}, {"point": "intermediate 1", "what": "an adduct", "molecules": "SiCH₄OClF₃ + 3 H₂O", "free_energy_at_25_C_kJ_per_mol": {"ωB97M-V": 13.6, "PBE0-D3(BJ)": 13.7, "r²SCAN-D4": 8.1, "LC-ωPBE-D3(BJ)": 11.6, "CCSD(T)": 20.1, "ωB97M-V in C-PCM": 17.9}, "energy_without_thermal_terms_by_ωB97M-V_kJ_per_mol": -33.5, "centre": "Si2", "centre's_charge": 1.94, "centre's_neighbours": [{"atoms": "Si2–C5", "group": "CH₂(Cl), which leaves", "length_ang": 1.888, "bond_order": 0.72, "charge": -0.7}, {"atoms": "Si2–F1", "group": "F", "length_ang": 1.696, "bond_order": 0.51, "charge": -0.65, "hydrogen_bonds_accepted": 0, "angle_from_the_leaving_atom": 94}, {"atoms": "Si2–F3", "group": "F", "length_ang": 1.638, "bond_order": 0.61, "charge": -0.6, "hydrogen_bonds_accepted": 0, "angle_from_the_leaving_atom": 117}, {"atoms": "Si2–F4", "group": "F", "length_ang": 1.696, "bond_order": 0.51, "charge": -0.65, "hydrogen_bonds_accepted": 0, "angle_from_the_leaving_atom": 93}, {"atoms": "Si2–O7", "group": "OH₂", "length_ang": 1.727, "bond_order": 0.57, "charge": -0.72, "hydrogen_bonds_accepted": 0, "angle_from_the_leaving_atom": 123}]}, {"point": "saddle 1", "what": "Between the two ends of its descents, H15 moves from O9 to O8.", "unstable_mode_per_cm": "485i", "that_mode_mostly_changes": ["O9–H15", "O8–H15"], "free_energy_at_25_C_kJ_per_mol": {"ωB97M-V": 13.1, "PBE0-D3(BJ)": 11.8, "r²SCAN-D4": 3.4, "LC-ωPBE-D3(BJ)": 9.4, "CCSD(T)": 24.0, "ωB97M-V in C-PCM": 21.1}, "energy_without_thermal_terms_by_ωB97M-V_kJ_per_mol": -28.7, "note": "By ωB97M-V, with the thermal terms, it lies under a neighbouring minimum, and so is no barrier from that side.", "centre": "Si2", "centre's_charge": 1.93, "centre's_neighbours": [{"atoms": "Si2–C5", "group": "CH₂(Cl), which leaves", "length_ang": 1.891, "bond_order": 0.72, "charge": -0.7}, {"atoms": "Si2–F1", "group": "F", "length_ang": 1.723, "bond_order": 0.47, "charge": -0.63, "hydrogen_bonds_accepted": 1, "angle_from_the_leaving_atom": 92}, {"atoms": "Si2–F3", "group": "F", "length_ang": 1.642, "bond_order": 0.6, "charge": -0.6, "hydrogen_bonds_accepted": 0, "angle_from_the_leaving_atom": 118}, {"atoms": "Si2–F4", "group": "F", "length_ang": 1.702, "bond_order": 0.51, "charge": -0.65, "hydrogen_bonds_accepted": 0, "angle_from_the_leaving_atom": 93}, {"atoms": "Si2–O9", "group": "OH", "length_ang": 1.7, "bond_order": 0.63, "charge": -0.79, "hydrogen_bonds_accepted": 1, "angle_from_the_leaving_atom": 122}], "other_changing_bonds": [{"atoms": "O8–H15", "length_ang": 1.196, "bond_order": 0.43}, {"atoms": "O9–H15", "length_ang": 1.218, "bond_order": 0.4}], "other_imaginary_modes_counted_as_real_per_cm": ["41i"]}, {"point": "intermediate 2", "what": "an adduct", "molecules": "SiCH₃OClF₃⁻ + H₃O⁺ + 2 H₂O", "free_energy_at_25_C_kJ_per_mol": {"ωB97M-V": 16.6, "PBE0-D3(BJ)": 14.0, "r²SCAN-D4": 8.6, "LC-ωPBE-D3(BJ)": 14.6, "CCSD(T)": 26.9, "ωB97M-V in C-PCM": 26.2}, "energy_without_thermal_terms_by_ωB97M-V_kJ_per_mol": -39.9, "centre": "Si2", "centre's_charge": 1.92, "centre's_neighbours": [{"atoms": "Si2–C5", "group": "CH₂(Cl), which leaves", "length_ang": 1.895, "bond_order": 0.71, "charge": -0.7}, {"atoms": "Si2–F1", "group": "F", "length_ang": 1.735, "bond_order": 0.46, "charge": -0.63, "hydrogen_bonds_accepted": 1, "angle_from_the_leaving_atom": 90}, {"atoms": "Si2–F3", "group": "F", "length_ang": 1.646, "bond_order": 0.6, "charge": -0.6, "hydrogen_bonds_accepted": 0, "angle_from_the_leaving_atom": 118}, {"atoms": "Si2–F4", "group": "F", "length_ang": 1.701, "bond_order": 0.51, "charge": -0.65, "hydrogen_bonds_accepted": 0, "angle_from_the_leaving_atom": 94}, {"atoms": "Si2–O9", "group": "OH", "length_ang": 1.69, "bond_order": 0.67, "charge": -0.86, "hydrogen_bonds_accepted": 1, "angle_from_the_leaving_atom": 121}]}, {"point": "saddle 2", "what": "Between the two ends of its descents, Si2–C5 breaks and H17 moves from O9 to C5.", "unstable_mode_per_cm": "1284i", "that_mode_mostly_changes": ["C5–H17", "O9–H17"], "free_energy_at_25_C_kJ_per_mol": {"ωB97M-V": 134.8, "PBE0-D3(BJ)": 134.6, "r²SCAN-D4": 118.1, "LC-ωPBE-D3(BJ)": 138.6, "CCSD(T)": 148.8, "ωB97M-V in C-PCM": 140.3}, "energy_without_thermal_terms_by_ωB97M-V_kJ_per_mol": 93.0, "centre": "Si2", "centre's_charge": 2.0, "centre's_neighbours": [{"atoms": "Si2–C5", "group": "CH₂(Cl), which leaves", "length_ang": 2.312, "bond_order": 0.3, "charge": -0.71}, {"atoms": "Si2–F1", "group": "F", "length_ang": 1.659, "bond_order": 0.57, "charge": -0.62, "hydrogen_bonds_accepted": 0, "angle_from_the_leaving_atom": 177}, {"atoms": "Si2–F3", "group": "F", "length_ang": 1.618, "bond_order": 0.61, "charge": -0.59, "hydrogen_bonds_accepted": 0, "angle_from_the_leaving_atom": 89}, {"atoms": "Si2–F4", "group": "F", "length_ang": 1.615, "bond_order": 0.62, "charge": -0.58, "hydrogen_bonds_accepted": 0, "angle_from_the_leaving_atom": 83}, {"atoms": "Si2–O7", "group": "OH", "length_ang": 1.629, "bond_order": 0.77, "charge": -0.92, "hydrogen_bonds_accepted": 0, "angle_from_the_leaving_atom": 83}], "other_changing_bonds": [{"atoms": "C5–H17", "length_ang": 1.45, "bond_order": 0.36}, {"atoms": "O9–H17", "length_ang": 1.2, "bond_order": 0.44}]}, {"point": "the products' complex", "molecules": "SiH₃O₂F₃ + CH₃Cl + 2 H₂O", "free_energy_at_25_C_kJ_per_mol": {"ωB97M-V": -87.9, "PBE0-D3(BJ)": -80.2, "r²SCAN-D4": -91.5, "LC-ωPBE-D3(BJ)": -86.1, "CCSD(T)": -85.4, "ωB97M-V in C-PCM": -83.9}, "energy_without_thermal_terms_by_ωB97M-V_kJ_per_mol": -131.6, "centre": "Si2", "centre's_charge": 2.03, "centre's_neighbours": [{"atoms": "Si2–C5", "group": "CH₃(Cl), which leaves", "length_ang": 4.126, "bond_order": 0, "charge": -0.43}, {"atoms": "Si2–F1", "group": "F", "length_ang": 1.627, "bond_order": 0.6, "charge": -0.6, "hydrogen_bonds_accepted": 0}, {"atoms": "Si2–F3", "group": "F", "length_ang": 1.667, "bond_order": 0.55, "charge": -0.63, "hydrogen_bonds_accepted": 0}, {"atoms": "Si2–F4", "group": "F", "length_ang": 1.625, "bond_order": 0.6, "charge": -0.6, "hydrogen_bonds_accepted": 0}, {"atoms": "Si2–O9", "group": "OH₂", "length_ang": 1.891, "bond_order": 0.41, "charge": -0.72, "hydrogen_bonds_accepted": 0}, {"atoms": "Si2–O10", "group": "OH", "length_ang": 1.638, "bond_order": 0.76, "charge": -0.92, "hydrogen_bonds_accepted": 0}], "imaginary_modes_counted_as_real_per_cm": ["35i"]}], "barrier": {"at_25_C_kJ_per_mol": {"ωB97M-V": 134.8, "PBE0-D3(BJ)": 134.6, "r²SCAN-D4": 118.1, "LC-ωPBE-D3(BJ)": 138.6, "CCSD(T)": 148.8, "ωB97M-V in C-PCM": 140.3}, "range_over_the_methods_kJ_per_mol": 30.7, "that_range_as_percent_of_ωB97M-V's_barrier": 23, "by_ωB97M-V_it_runs": "from the separate reactants to saddle 2", "its_parts_by_ωB97M-V_kJ_per_mol": {"energy_in_a_vacuum": 145.1, "the_continuum": -52.1, "zero_point_energy": -3.9, "thermal_enthalpy": -1.1, "minus_T_times_entropy": 46.8}, "the_same_rise_by_the_structures'_B3LYP-D4_kJ_per_mol": 143.7}, "rates": [{"celsius": 25, "barrier_by_ωB97M-V_kJ_per_mol": 134.8, "log10_of_the_rate_per_second_in_pure_water": {"ωB97M-V": -10.8, "PBE0-D3(BJ)": -10.8, "r²SCAN-D4": -7.9, "LC-ωPBE-D3(BJ)": -11.5, "CCSD(T)": -13.3, "ωB97M-V in C-PCM": -11.8}}, {"celsius": 80, "barrier_by_ωB97M-V_kJ_per_mol": 143.9, "log10_of_the_rate_per_second_in_pure_water": {"ωB97M-V": -8.4, "PBE0-D3(BJ)": -8.4, "r²SCAN-D4": -5.9, "LC-ωPBE-D3(BJ)": -9.0, "CCSD(T)": -10.5, "ωB97M-V in C-PCM": -9.2}}, {"celsius": 160, "barrier_by_ωB97M-V_kJ_per_mol": 157.1, "log10_of_the_rate_per_second_in_pure_water": {"ωB97M-V": -6.0, "PBE0-D3(BJ)": -6.0, "r²SCAN-D4": -4.0, "LC-ωPBE-D3(BJ)": -6.4, "CCSD(T)": -7.7, "ωB97M-V in C-PCM": -6.7}}], "other_minima": [{"point": "intermediate 3", "what": "an adduct", "molecules": "SiCH₆O₂ClF₃ + 2 H₂O", "free_energy_at_25_C_kJ_per_mol": {"ωB97M-V": 19.3, "PBE0-D3(BJ)": 28.1, "r²SCAN-D4": 17.1, "LC-ωPBE-D3(BJ)": 21.7, "CCSD(T)": 29.6, "ωB97M-V in C-PCM": 25.2}, "energy_without_thermal_terms_by_ωB97M-V_kJ_per_mol": -41.3, "centre": "Si2", "centre's_charge": 1.88, "centre's_neighbours": [{"atoms": "Si2–C5", "group": "CH₂(Cl), which leaves", "length_ang": 1.927, "bond_order": 0.69, "charge": -0.67}, {"atoms": "Si2–F1", "group": "F", "length_ang": 1.685, "bond_order": 0.51, "charge": -0.64, "hydrogen_bonds_accepted": 0, "angle_from_the_leaving_atom": 96}, {"atoms": "Si2–F3", "group": "F", "length_ang": 1.679, "bond_order": 0.53, "charge": -0.64, "hydrogen_bonds_accepted": 0, "angle_from_the_leaving_atom": 94}, {"atoms": "Si2–F4", "group": "F", "length_ang": 1.684, "bond_order": 0.52, "charge": -0.64, "hydrogen_bonds_accepted": 0, "angle_from_the_leaving_atom": 95}, {"atoms": "Si2–O9", "group": "OH₂", "length_ang": 1.947, "bond_order": 0.37, "charge": -0.69, "hydrogen_bonds_accepted": 0, "angle_from_the_leaving_atom": 94}, {"atoms": "Si2–O10", "group": "OH₂", "length_ang": 1.906, "bond_order": 0.4, "charge": -0.69, "hydrogen_bonds_accepted": 0, "angle_from_the_leaving_atom": 178}]}], "net_reaction": {"about": "That bond's reaction with the neutral reagent, between separate molecules in the continuum with no explicit water, each at 1 mol/L but for water, which is pure. Against eight measured equilibria, ωB97M-V's net reactions are 28 kJ/mol (109%) too favourable for the four in which HF replaces a borate's OH, and 6 (47%) off on average for the rest.", "smiles": "F[Si](F)(F)CCl + O >> CCl + O[Si](F)(F)F", "free_energy_at_25_C_kJ_per_mol": {"ωB97M-V": -110.9, "PBE0-D3(BJ)": -106.2, "r²SCAN-D4": -115.2, "LC-ωPBE-D3(BJ)": -106.5, "CCSD(T)": -113.4, "ωB97M-V in C-PCM": -118.5}, "energy_without_thermal_terms_by_ωB97M-V_kJ_per_mol": -98.6}, "other_saddles_or_held_points": {"about": "These are the structures' own B3LYP-D4 energies, with no thermal terms, above the separate reactants. None is on the paths above.", "list": [{"between": ["intermediate 3", "intermediate 1"], "is_a_saddle": true, "energy_kJ_per_mol": -16.1, "changing_bonds_ang": ["Si–O 3.07"]}, {"between": ["the products' complex", "intermediate 1"], "is_a_saddle": true, "energy_kJ_per_mol": 107.4, "changing_bonds_ang": ["Si–C 2.14", "C–H 1.37", "O–H 1.28"]}, {"between": ["the products' complex", "intermediate 3"], "is_a_saddle": true, "energy_kJ_per_mol": 107.7, "changing_bonds_ang": ["Si–C 2.30", "C–H 1.46", "O–H 1.18"]}]}, "starts_in_the_search": 8398, "series": ["SiF₃ bound to an organic group, in which what changes is the group that leaves", "SiF₃–CH₂Cl with each etchant"], "structures_ang": {"the separate cluster": ["F 0.837 0.939 1.628", "Si 0.497 -0.280 0.665", "F 1.878 -0.973 0.290", "F -0.324 -1.328 1.534", "C -0.419 0.250 -0.841", "Cl -1.988 1.020 -0.369", "H 0.161 0.984 -1.419", "H -0.643 -0.610 -1.489"], "held point 1": ["F -0.130 0.213 -4.047", "Si 0.139 -0.273 -2.554", "F 1.719 -0.279 -2.384", "F -0.369 -1.778 -2.484", "C -0.720 0.806 -1.334", "Cl -0.136 2.512 -1.501", "O -1.517 -1.239 1.432", "O -0.713 1.264 2.269", "O 0.989 -1.651 0.401", "O 1.820 0.806 1.292", "H -1.805 0.801 -1.503", "H -0.520 0.484 -0.305", "H -0.631 -1.501 1.076", "H -1.689 -1.850 2.164", "H -1.098 0.394 1.995", "H -1.227 1.930 1.788", "H 1.535 -2.349 0.791", "H 1.393 -0.800 0.703", "H 2.031 1.427 0.578", "H 0.931 1.086 1.625"], "intermediate 1": ["F 0.080 0.308 2.608", "Si 1.147 0.975 1.471", "F 2.424 0.494 2.377", "F 2.195 1.426 0.216", "C 0.519 2.736 1.730", "Cl -0.767 3.112 0.488", "O 0.439 -0.119 0.337", "O -1.564 -1.645 0.512", "O -1.356 -2.173 -2.194", "O 0.814 -0.458 -2.137", "H 1.307 3.486 1.586", "H 0.046 2.884 2.708", "H -0.373 -0.733 0.527", "H -2.125 -1.918 -2.730", "H -1.582 -1.947 -0.428", "H 0.653 0.333 -2.675", "H -1.157 -3.086 -2.461", "H -1.420 -2.446 1.042", "H 0.045 -1.056 -2.304", "H 0.675 -0.173 -0.671"], "saddle 1": ["F -1.733 0.113 0.573", "Si -0.881 -1.119 -0.278", "F -2.287 -1.496 -1.039", "F -0.069 -2.255 -1.251", "C -0.465 -2.024 1.329", "Cl 0.630 -1.012 2.382", "O 2.090 -0.305 -2.608", "O 0.407 2.393 -0.209", "O 0.120 0.101 -0.910", "O -1.137 2.400 1.890", "H 0.064 -2.970 1.168", "H -1.368 -2.215 1.925", "H 2.652 -1.064 -2.382", "H 1.773 -0.495 -3.506", "H 0.252 1.256 -0.546", "H 1.347 2.534 -0.005", "H -1.444 1.504 1.633", "H 0.846 -0.141 -1.563", "H -0.690 2.284 2.742", "H -0.107 2.510 0.656"], "intermediate 2": ["F -1.564 0.013 1.190", "Si -1.468 -1.238 -0.008", "F -2.932 -1.764 0.529", "F -1.509 -2.445 -1.206", "C 0.095 -1.912 0.825", "Cl 1.394 -2.474 -0.327", "O 2.554 0.531 -1.148", "O 0.365 1.868 -0.942", "O -1.380 -0.029 -1.185", "O -0.055 2.228 1.551", "H -0.151 -2.787 1.445", "H 0.577 -1.165 1.465", "H 2.320 -0.388 -0.913", "H 3.223 0.793 -0.495", "H -0.351 1.159 -1.097", "H 1.262 1.377 -1.020", "H -0.671 1.463 1.598", "H -1.375 -0.370 -2.093", "H 0.252 2.130 0.047", "H -0.585 3.007 1.784"], "saddle 2": ["F 0.689 -2.108 1.277", "Si -0.301 -0.777 1.303", "F 0.874 0.199 1.835", "F -1.208 -1.321 2.523", "C -1.758 1.016 1.373", "Cl -1.654 1.915 2.955", "O -0.818 -0.883 -0.239", "O 0.864 -2.017 -2.051", "O 0.074 1.968 -0.245", "O 1.862 0.510 -1.421", "H -2.519 0.239 1.510", "H -2.251 1.712 0.674", "H 1.415 -2.781 -1.818", "H -0.293 -1.456 -0.850", "H 1.560 -0.373 -1.737", "H 0.533 -2.200 -2.945", "H -0.646 1.384 0.517", "H 0.571 2.642 0.251", "H 0.763 1.378 -0.717", "H 2.241 0.952 -2.196"], "the products' complex": ["F 0.031 -0.858 -1.994", "Si 0.997 0.443 -1.850", "F 0.767 0.857 -3.448", "F 2.570 0.116 -2.100", "C -2.321 -0.284 0.493", "Cl -2.595 0.543 2.081", "O 0.371 1.838 1.474", "O 0.819 -2.544 0.740", "O 1.285 -0.107 -0.063", "O 0.488 1.910 -1.327", "H -3.262 -0.762 0.203", "H -1.526 -1.023 0.634", "H 0.974 0.499 0.664", "H 0.933 2.285 2.127", "H 1.483 -3.183 0.432", "H -0.477 1.659 1.919", "H -0.027 -2.887 0.409", "H 1.099 -1.063 0.207", "H 0.415 2.080 -0.366", "H -2.025 0.480 -0.233"], "intermediate 3": ["F 0.959 0.597 -0.843", "Si -0.392 1.293 -0.115", "F 0.234 2.846 -0.242", "F -1.647 1.773 0.900", "C -1.421 1.445 -1.737", "Cl -2.969 0.459 -1.815", "O 0.737 -2.490 -0.216", "O 2.094 -1.035 1.724", "O -0.986 -0.525 0.243", "O 0.602 1.068 1.495", "H -0.850 1.142 -2.624", "H -1.752 2.482 -1.876", "H -1.846 -0.724 -0.173", "H 0.426 -3.388 -0.018", "H 1.745 -1.646 1.035", "H 1.122 -2.538 -1.107", "H 3.018 -0.870 1.479", "H -0.361 -1.271 0.001", "H 1.216 0.258 1.584", "H 0.070 1.124 2.306"]}, "run_times": ["search by a learned potential (OrbMol-v2) plus a model of solvation, 3 runs (12 to 20 atoms): 147 to 1,456 s each on 16 vCPUs (AMD EPYC).", "convergence of saddles, with the descents to their ends, by B3LYP-D4 in C-PCM water, in PySCF, 7 runs (20 atoms): 414 to 810 s each on 8 vCPUs (AMD EPYC).", "relaxation of the lowest candidates by B3LYP-D4 in C-PCM water, in PySCF, 8 runs (20 atoms): 62 to 435 s each on 8 vCPUs (AMD EPYC, Intel Xeon).", "vibrations by B3LYP-D4 in C-PCM water, in PySCF, 8 runs (20 atoms): 308 to 471 s each on 16 vCPUs (AMD EPYC, Intel Xeon).", "def2-TZVPD single points in PySCF, in four functionals in SMD water, and in ωB97M-V also in C-PCM and a vacuum, 15 runs (3 to 20 atoms): 18 to 607 s each on 4 vCPUs (AMD EPYC, Intel Xeon).", "search by a learned potential (OrbMol-v2) plus a model of solvation, 4 runs (3 to 8 atoms): 10 to 93 s each on 4 vCPUs (AMD EPYC).", "relaxation of the lowest candidates by B3LYP-D4 in C-PCM water, in PySCF, 5 runs (3 to 12 atoms): 16 to 133 s each on 4 vCPUs (AMD EPYC).", "vibrations by B3LYP-D4 in C-PCM water, in PySCF, 5 runs (3 to 12 atoms): 7 to 235 s each on 4 vCPUs (AMD EPYC, Intel Xeon)."]}